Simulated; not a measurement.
{"formula": "Zn3(PO4)2", "space_group": "C2/c", "property": "band gap", "method": {"name": "HSE06, without phonons or spin–orbit coupling, but for the values that name the coupling", "program": "dft"}, "values": {"band_gap_eV": 5.58, "gap_type": "direct", "valence_top_at": "Γ", "conduction_bottom_at": "Γ", "least_direct_gap_eV": 5.58, "band_gap_with_spin_orbit_eV": 5.58}, "structure": {"cell": {"a": 8.195, "b": 5.648, "c": 14.967, "beta": 105.08}, "sites": [["Zn", "4e", 0, 0.248, 0.25], ["Zn", "8f", 0.2322, 0.4456, 0.9323], ["P", "8f", 0.1597, 0.4296, 0.6285], ["O", "8f", 0.0073, 0.4707, 0.3541], ["O", "8f", 0.1193, 0.1943, 0.5777], ["O", "8f", 0.2089, 0.0814, 0.2789], ["O", "8f", 0.217, 0.3929, 0.0628]], "relaxed_in": "r²SCAN", "starting_structure": "a measured one from the Crystallography Open Database"}, "ground_state": {"method": "r²SCAN", "program": "dft", "energy_above_hull_meV_per_atom": 0, "band_gap_eV": 4.21, "magnetic_order": "none"}, "notes_on_the_results": {"notes": ["Spin–orbit coupling doesn't change the gap in r²SCAN on this structure, and so is taken not to change HSE06's."], "on_the_method": {"known_error": "In our tests on crystals other than halides to which it gave 4 to 6 eV, HSE06 missed 14 measured band gaps by 0.4 eV on average, nearly always too narrow, and 28 edges of absorption by as much, either way."}}, "run_times": {"this_property": ["HSE06 single point (26 atoms, 15 k-points): 30 s on 16 vCPUs (AMD EPYC).", "r²SCAN+SOC single point with band energies (26 atoms, 32 k-points, with a search for the band edges): 4.2 min on 16 vCPUs (AMD EPYC).", "Together these used 74 vCPU-minutes.", "Of these, the runs added for a study of the band edges with spin–orbit coupling used 66 vCPU-minutes."]}}